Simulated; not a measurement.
{"formula": "RhCu2Zn4", "space_group": "Cmmm", "property": "electric field gradients and quadrupole couplings", "method": {"name": "r²SCAN", "program": "dft", "known_error": "In our tests on 74 crystals, 83 quadrupole couplings of various elements lay typically 10% from the measured ones, and within 25% four times in five, though small ones can be far off."}, "notes": ["The gradients are for atoms at rest. Vzz is the tensor's principal value of largest size. A coupling is the size of eQVzz/h, for the isotope's tabulated quadrupole moment Q (Stone, IAEA, INDC(NDS)-0833, 2021). A site's number counts its element's sites in the structure's order."], "caution": "Some of these results are doubtful; see the notes after them.", "values": {"sites": {"Rh": {"Vzz_1e21_V_per_m2": -5.31, "asymmetry": 0.32}, "Cu": {"Vzz_1e21_V_per_m2": 3.13, "asymmetry": 0.25, "Vzz_axis": "along a", "isotope": "63Cu", "quadrupole_coupling_size_MHz": 16.7, "highest_NQR_line_MHz": 8.42}, "Zn1": {"Vzz_1e21_V_per_m2": -7.54, "asymmetry": 0.97, "isotope": "67Zn", "quadrupole_coupling_size_MHz": 22.2, "highest_NQR_line_MHz": 5.91}, "Zn2": {"Vzz_1e21_V_per_m2": -2.77, "asymmetry": 0.85, "isotope": "67Zn", "quadrupole_coupling_size_MHz": 8.18, "highest_NQR_line_MHz": 2.22}}}, "structure": {"cell": {"a": 6.041, "b": 8.128, "c": 3.986}, "sites": [["Rh", "2a", 0, 0, 0], ["Cu", "4j", 0, 0.2257, 0.5], ["Zn", "4e", 0.25, 0.25, 0], ["Zn", "4h", 0.2881, 0, 0.5]], "relaxed_in": "r²SCAN", "starting_structure": "a calculated one from the Alexandria database"}, "ground_state": {"method": "r²SCAN", "program": "dft", "energy_above_hull_meV_per_atom": 80, "magnetic_order": "none"}, "notes_on_the_results": {"notes": ["By Löwdin's projections, Cu's d orbitals hold 9.82 electrons, and dxy + dx²−y² − (dxz + dyz)/2 − dz² is 0.00, with z along the axis of Vzz. These counts move charge from anions to cations, so they compare only between sites with like neighbours, and to about 0.03 electron. A positive imbalance makes Vzz more positive, but uneven p orbitals, which aren't counted, often outweigh it.", "At Rh, Zn1 and Zn2, a coarser mesh of k-points may change the gradient by up to a quarter, or by 0.04 × 10²¹ V/m² where it is small.", "Where the asymmetry is near 1, Vzz's sign and axis say little."]}, "run_times": {"this_property": ["r²SCAN single point with electric field gradients, 2 runs (7 atoms): 13 s (1,936 k-points) and 18 s (4,096 k-points) on 16 vCPUs (AMD EPYC).", "r²SCAN single point (7 atoms, 864 k-points): 21 s on 4 vCPUs (AMD EPYC).", "Together these used 9.7 vCPU-minutes."]}}